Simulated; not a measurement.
{"formula": "EuGa2Se4", "space_group": "Fddd", "property": "relaxed structure and ground state", "method": {"name": "PBE", "program": "dft", "in_general": "The crystal is relaxed with density functional theory in a plane-wave PAW code, using PBE, a GGA functional, with spin. DFT starts from a learned potential's guess (PET-MAD or PET-OMat) where that lies near the starting structure, and from the starting structure too where the guess goes far. A few collinear magnetic orders are tried wherever a moment survives, and the relaxation keeps the starting symmetry unless such an order lowers it. All this is at 0 K, for perfectly ordered crystals, without zero-point energy, spin–orbit coupling, a Hubbard U or long-range dispersion forces."}, "caution": "Some of these results are doubtful; see the notes after them.", "values": {"volume_Å3_per_atom": 27.04, "density_g_per_cm3": 5.33, "formation_energy_eV_per_atom": -1.035, "band_gap_eV": 0.15, "least_direct_gap_eV": 0.15, "magnetic_order": "ferrimagnetic", "net_spin_moment_μB_per_formula_unit": 0.0, "largest_atomic_spin_moment_μB": 6.86}, "structure": {"origin_choice": 2, "cell": {"a": 12.923, "b": 21.511, "c": 21.785}, "sites": [["Eu", "8a", 0.125, 0.125, 0.125], ["Eu", "8b", 0.125, 0.125, 0.625], ["Eu", "16g", 0.125, 0.125, 0.3732], ["Ga", "32h", 0.0849, 0.304, 0.2497], ["Ga", "32h", 0.1231, 0.2617, 0.7505], ["Se", "32h", 0.0013, 0.2501, 0.336], ["Se", "32h", 0.0013, 0.2503, 0.6645], ["Se", "32h", -0.0011, 0.3438, 0.4989], ["Se", "32h", 0.0167, 0.0821, 0.7512]], "relaxed_in": "PBE", "starting_structure": "a measured one from the Crystallography Open Database", "before_relaxation": {"space_group": "Fddd", "origin_choice": 2, "cell": {"a": 12.736, "b": 21.336, "c": 21.579}, "sites": [["Eu", "8a", 0.125, 0.125, 0.125], ["Eu", "8b", 0.125, 0.125, 0.625], ["Eu", "16g", 0.125, 0.125, 0.3731], ["Ga", "32h", 0.0842, 0.3044, 0.2498], ["Ga", "32h", 0.1233, 0.2614, 0.7506], ["Se", "32h", 0.0012, 0.2502, 0.3352], ["Se", "32h", 0.0014, 0.2502, 0.665], ["Se", "32h", 0.0008, 0.3432, 0.4986], ["Se", "32h", 0.0148, 0.0813, 0.751]]}}, "measured": ["Measured at an unlisted temperature: a = 12.736 Å, b = 21.336 Å and c = 21.579 Å (Revue de Chimie Minerale 18, 277, 1981; COD 1537039). The relaxed volume is 3.3% larger. In the measured cell, the relaxed fractional coordinates put every atom within 0.03 Å of its measured place."], "notes_on_the_results": {"notes": ["Relaxed EuGa₂Se₄: space group Fddd, 56 atoms in the primitive cell, 27.04 Å³ per atom, 5.33 g/cm³", "Neighbours: Eu1, Eu2 and Eu3 have 8 Se at 3.21 to 3.27 Å. Ga1 and Ga2 have 4 Se at 2.42 to 2.47 Å [GaSe₄, with angles of 98 to 123°]. Se1 and Se2 have 2 Ga at 2.46 to 2.47 Å (81 to 82° apart) and 2 Eu at 3.23 to 3.27 Å. Se3 and Se4 have 2 Ga at 2.42 to 2.47 Å (110 to 111° apart) and 2 Eu at 3.21 to 3.22 Å. The shortest Ga–Ga distance is 3.20 Å.", "Formation energy: −1.035 eV per atom, from bcc Eu (space group Im-3m, antiferromagnetic in PBE), α-Ga (space group Cmce) and trigonal Se (space group P3_121).", "Magnetism: undecided, since the lowest states are too close to rank with confidence. One has a net moment of 1.7 μB per formula unit, and the results here are for another, which is ferrimagnetic, with no net moment. Its opposed Eu moments are equal, as in an antiferromagnet, and it counts as ferrimagnetic only because no symmetry relates their sites. Spins are opposed in all of the Eu1–Eu3 pairs at 5.41 Å and in all of the Eu2–Eu3 pairs at 5.49 Å. The pairs that Se bridges at over 140° are Eu–Se–Eu at 6.27 Å (149 to 150°), all opposed. The moments within atomic spheres, whose radii are about 0.4 of each atom's shortest bond and so grow with it, are Eu1 6.86, Eu2 6.86, Eu3 −6.86 μB.", "This is the lowest state found from 46 collinear starts. On the structure relaxed from parallel spins, rougher runs with fewer k-points give the states these energies in meV per Eu, by the share of pairs that are opposed: all of Eu1–Eu3 at 5.41 Å, all of Eu2–Eu3 at 5.49 Å, half of Eu1–Eu3 at 6.27 Å, half of Eu2–Eu3 at 6.27 Å and all of Eu1–Eu2 at 6.46 Å, −0.6; all of Eu1–Eu3 at 5.41 Å, all of Eu2–Eu3 at 5.49 Å, half of Eu1–Eu3 at 6.27 Å, half of Eu2–Eu3 at 6.27 Å and none of Eu1–Eu2 at 6.46 Å, −0.5; this order (all of Eu1–Eu3 at 5.41 Å, all of Eu2–Eu3 at 5.49 Å, all of Eu1–Eu3 at 6.27 Å, all of Eu2–Eu3 at 6.27 Å and none of Eu1–Eu2 at 6.46 Å), −0.5; parallel, 0. With the full k-points, and relaxed only where that promised a gain, this state lies 0.4 meV per Eu below parallel spins. Relaxing this order promised next to no gain, so its structure is the one to which the parallel start relaxed. The order that is lowest in the list has no final run to set against this one, so the pattern of the opposed spins is in doubt. The list leaves out further states, from −0.5 up.", "Band gap (PBE): 0.15 eV, direct, at Γ. Both edges belong to the spin of the negative moments. But PBE puts europium's filled 4f states too high, so the real gap may be much wider."], "on_the_method": {"caveats": ["Band gap (PBE): 0.15 eV, direct, at Γ. Both edges belong to the spin of the negative moments. But PBE puts europium's filled 4f states too high, so the real gap may be much wider.", "Relaxing this order promised next to no gain, so its structure is the one to which the parallel start relaxed. The order that is lowest in the list has no final run to set against this one, so the pattern of the opposed spins is in doubt."]}}, "run_times": {"this_calculation": ["The learned potential PET-OMat, first guess at the structure, which DFT may not use (56 atoms): 11 s on 4 vCPUs (AMD EPYC).", "PBE single point, 52 runs (spin-polarised): from 34 s (56 atoms, 2×2×2 k-mesh) to 6.1 min (112 atoms, 18 k-points, light settings) on 16 vCPUs, summing to 97 min.", "PBE relaxation (56 atoms, 3×3×3 k-mesh, spin-polarised, 6 steps): 90 s on 16 vCPUs (AMD EPYC).", "PBE single point with band energies, 3 runs (56 atoms, 3×3×3 k-mesh, spin-polarised): from 80 s (bands at 12 k-points) to 6.0 min (bands at 33 k-points) on 16 vCPUs, summing to 10 min.", "Together these used 29 vCPU-hours."]}}